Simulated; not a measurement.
{"formula": "CaRhPdGe2", "space_group": "I-4m2", "property": "optical response and colour of a metal", "method": {"name": "r²SCAN", "program": "dft", "known_error": "In our tests on 21 metals, its reflectance near 633 nm missed the measured one by 4 percentage points in the median, but by 19 to 28 in copper, TiN and AuAl₂, and in an earlier test by 38 in VN."}, "notes": ["The spectrum is that of independent particles, without local fields or spin–orbit coupling. The free electrons' damping isn't calculated, but taken as 0.1 eV. The transitions between bands are smeared by 0.1 eV, and their lifetimes, which would smooth peaks and dips, are left out.", "A reflectance is a flat surface's at normal incidence, and the colour is that of its mirror reflection in daylight. They and ε are means over polarisations. The film is free-standing and has that mean ε, and the sunlight is AM1.5G. The sphere is far smaller than the wavelength, and a value for a range is a mean over photon energy. The dip is the lowest clear local minimum from 390 to 750 nm, and its place is only rough.", "The lowest plasmon is taken as the first energy at which ε₁ rises through zero with an ε₂ under 2, or under 5 if that zero is sharp. The strongest peak of energy loss can lie far higher. Over 8 eV ε₁ often grazes zero, so the plasmon can be many eV wide, and another zero could have counted. Its energy hasn't been tested against measurement."], "structure": {"cell": {"a": 4.178, "c": 10.411}, "sites": [["Ca", "2a", 0, 0, 0], ["Rh", "2c", 0, 0.5, 0.25], ["Pd", "2d", 0, 0.5, 0.75], ["Ge", "4e", 0, 0, 0.3773]], "relaxed_in": "r²SCAN", "starting_structure": "a calculated one from the Alexandria database"}, "values": {"unscreened_plasma_energy_of_free_electrons_eV": 4.27, "least_unscreened_plasma_energy_over_polarisations_eV": 4.16, "polarisation_of_plasmon_and_onset": "none, as they are those of the mean ε", "lowest_plasmon_eV": 15.05, "interband_onset_eV": null, "reflectance_percent": {"450 nm": 37, "550 nm": 49, "633 nm": 53, "650 nm": 55}, "permittivity_at_633_nm": {"ε1": -3.7, "ε2": 12}, "dip_in_reflectance": {"wavelength_nm": 430, "reflectance_percent": 36}, "interband_ε2": {"0.5 eV": 61, "0.75 eV": 42, "1 eV": 29, "1.25 eV": 20, "1.5 eV": 17, "2 eV": 12, "3 eV": 9.5, "5 eV": 5.6}, "plasmonic_quality_−ε1/ε2_at_633_nm": 0.3, "colour_CIELAB": {"L*": 75, "a*": -1, "b*": 12, "C*": 12}, "sunlight_absorbed_by_an_opaque_piece_percent": 43, "daylight_through_a_10_nm_film_percent": 37, "width_of_hyperbolic_range_eV": 0.0, "absorption_of_a_small_sphere_in_water_um2_per_um3": {"400 to 700 nm": 23, "700 to 1350 nm": 6.5}, "mean_interband_ε2_from_800_to_2500_nm": 32}, "ground_state": {"method": "r²SCAN", "program": "dft", "energy_above_hull_meV_per_atom": 31, "magnetic_order": "none"}, "notes_on_the_results": {"notes": ["The free electrons' plasma energy is 4.27 eV (4.2 across c and 4.5 along c). The mean ε₁ first rises through zero at 2.65 eV, but with an ε₂ of 8.6 that is too damped to count as a plasmon. The lowest zero that is sharp, or has little loss, is the plasmon at 15.05 eV.", "Up to 8 eV, the mean ε₂ of the transitions between bands has a local peak of 11 at 3.5 eV. It is already over 1 at 0.3 eV, the lowest energy that is looked at, so no onset is given. A clear window, in which it stays under 1 just above the plasmon, is looked for only where the plasmon lies under 5 eV.", "At 633 nm, depending on the polarisation, it reflects 50% across c and 59% along c, a contrast of 8 points by the unrounded values.", "The absorption of a small sphere of it in water has no strong, clear peak between 0.5 and 5 eV, but rises to 60 μm² per μm³ by 5 eV. The sphere's plasmon needs ε₁ near −3.5 and a small ε₂.", "From 5.58 eV to 8 eV, the highest that is looked at, ε₁ is negative for one polarisation and positive for another, and that is the widest of several such stretches. But to count as hyperbolic it has to be larger in size than ε₂ in both, and no such range is 0.05 eV wide. Within that stretch it comes nearest at 7.28 eV, where ε is 0.96 + 5.1i across c and −1.0 + 5.4i along c."]}, "run_times": {"this_property": ["r²SCAN single point with independent-particle optics (5 atoms, 864 k-points, 81 bands, k·p interpolation between the k-points): 65 s on 4 vCPUs (AMD EPYC)."]}}